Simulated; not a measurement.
{"formula": "PbEuTe2", "space_group": "P4/mmm", "property": "effective masses", "method": {"name": "r²SCAN+rVV10 without spin–orbit coupling or phonons, as the bare bands' conductivity masses, averaged over each edge's carriers at 300 K", "program": "The DFT code and BoltzTraP2 26.3.1", "known_error": "We have no test on magnets or on bands as narrow as its holes', whose masses depend strongly on the functional, and whose real carriers often hop as small polarons."}, "notes": ["A carrier's mass is the harmonic mean over directions.", "The distance to the next band is the least at one k-point, among the states within 0.1 eV of the edge.", "The masses are averaged over magnetic domains.", "The moments are held in their order, which a real crystal may have lost at 300 K. Another order, even of nearly the same energy, can halve or double a heavy mass.", "Values are capped at 50 mₑ. A heavier mass is only rough, and the interpolation's noise can make it far too light.", "r²SCAN+rVV10 puts europium's filled 4f states too high, so the holes here may be theirs where a real crystal's aren't.", "The remaining notes are on the crystal's structure and ground state.", "r²SCAN can make the volume of a compound of divalent Eu 5% too small.", "r²SCAN puts europium's filled 4f states too high, so the real gap may be much wider than r²SCAN's.", "With spin–orbit coupling a gap in r²SCAN+rVV10 is usually too narrow, so it needn't be nearer the real one than the gap without.", "r²SCAN+rVV10 can choose the wrong magnetic order, or give one to a crystal that really has none."], "caution": "Some of these results are doubtful; see the notes after them.", "values": {"electron_mass_mₑ": 0.27, "electron_masses_by_direction_mₑ": {"in the ab plane": 0.2, "along c": 0.85}, "electron_density_of_states_mass_mₑ": 0.55, "effective_density_of_conduction_states_at_300_K_per_cm3": 1e+19, "distance_to_the_next_conduction_band_of_its_spin_eV": 0.03, "hole_mass_mₑ": 9.1, "hole_masses_by_direction_mₑ": {"in the ab plane": 6.2, "along c": "over 50"}, "hole_density_of_states_mass_mₑ": 9.1, "effective_density_of_valence_states_at_300_K_per_cm3": 6.9e+20, "distance_to_the_next_valence_band_of_its_spin_eV": 0.0}, "structure": {"cell": {"a": 4.607, "c": 6.527}, "sites": [["Pb", "1a", 0, 0, 0], ["Eu", "1d", 0.5, 0.5, 0.5], ["Te", "1b", 0, 0, 0.5], ["Te", "1c", 0.5, 0.5, 0]], "relaxed_in": "r²SCAN+rVV10", "starting_structure": "a calculated one from the Materials Project"}, "ground_state": {"method": "r²SCAN+rVV10", "program": "dft", "energy_above_hull_meV_per_atom": 5, "magnetic_order": "antiferromagnetic"}, "notes_on_the_results": {"notes": ["Spin–orbit coupling, which is left out, takes much of r²SCAN+rVV10's gap, so the real masses may be far from these, and even several times lighter.", "Holes: 6.25 mₑ in the ab plane and over 96 along c, with a harmonic mean of 9.09. Their density-of-states mass, with all bands and valleys, is 9.08 mₑ. At the edge's own wavevector, the next band of its spin lies 0.08 eV lower. Among the states within 0.1 eV of the edge, that vertical distance falls to zero.", "The gap of these bands, 0.20 eV, is well under HSE06's, 1.33, so a light band's mass is probably too light.", "The magnetic cell is twice as large as the crystal's primitive cell. That folds the bands, so the next band can be the same one, brought from another wavevector."]}, "run_times": {"this_property": ["r²SCAN+rVV10 single point with band energies, 6 runs (8 atoms, 768 k-points, spin-polarised): from 24 s (bands at 256 k-points) to 70 s (bands at 320 k-points) on 16 vCPUs, summing to 5.2 min.", "BoltzTraP2, band interpolation and Boltzmann transport (8 atoms, 22 bands, 772 irreducible k-points): 31 s on 4 vCPUs (AMD EPYC).", "Together these used 85 vCPU-minutes."]}}